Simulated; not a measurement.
{"film": "amorphous In–Zn oxide (In:Zn = 2:1)", "defect": "one added H", "method": "Plane-wave PAW DFT in VASP 6.6.1, with the potentials In_d, Ga_d_GW, Zn, O and H, at 450 eV, in a periodic amorphous cell of about 72 metal atoms, made self-consistent at the one k-point (¼, ¼, ¼). Each run begins with a rough one in PBEsol, which in a charged cell gives a BRMIX warning, as it starts from neutral atoms. Every run is a single point at a structure that r²SCAN relaxed in our DFT code, in a cell that a learned potential had quenched. A defect's structure is a minimum from a search about one site. It needn't be the lowest there, nor its charge the stable one. The cell has one defect for about 100 O, and a uniform background cancels any charge. Its O are matched to the perfect film's by the least movement, which also names any vacant site, and a distance from the defect is from the nearest of that site and its H. r²SCAN and LAK are meta-GGAs, and HSE06 is a screened hybrid. A shift is a core electron's binding energy, as XPS sees it, less its element's mean in the perfect cell. An initial-state shift has no hole, and is that of the depth of r²SCAN's 1s level, for the metals too. A shift with the hole comes from the cost in total energy of taking an electron from one atom's O 1s, In 3d, Ga 2p or Zn 2p shell and out of the cell, while the valence electrons relax, without spin, and the atoms and the other core electrons are held. That cost less the 1s level's depth is set against its mean over eight O, or two atoms of that metal, drawn at random from the perfect cell, and the difference is added to the initial-state shift. A defect's cell is aligned with the perfect one on the levels of the half of the atoms that lie furthest from the defect. The atoms described are any hydroxyl's O, the nearest metal to any H on metal and, where electrons are trapped, the nearby metal or pair of metals whose spheres gain most s electrons in r²SCAN. Beside an H, those must also match the metals that hold the electrons in our DFT code. If that leaves no O or no metal, the most changed one is added, which is that within 4 Å whose 1s level the defect moves most, up or down. In, Ga and Zn count as bonded to O within 2.65, 2.35 and 2.5 Å, and to H within 2.45, 2.2 and 2.25, and H to O within 1.3.", "film's_making": "The film is modelled by 8 cubic, periodic and stoichiometric cells of 168 atoms, with no surface and no hydrogen of their own. A learned potential cooled each from a melt, at 30 K/ps from 1,900 to 700 K, at no pressure. Most compositions were cooled more slowly, but those like this one then tend to crystallise. r²SCAN relaxed the cells to zero pressure, though a cube keeps a shear stress of about 1 GPa, and aged them: it put a vacancy (neutral, and +2) or a proton at each O, or a hydride beside each metal atom, relaxed, undid that and relaxed again, and kept any form that was over 0.04 eV lower with no O–O or metal–metal bond. A wider search can still find lower ones. A sputtered or ALD film isn't made so, and its structure may differ.", "known_errors": "An initial-state shift can have the wrong sign beside a defect: in our first 450 or so defects, r²SCAN's hole added 0.4 to 1.0 eV at a hydroxyl, and took 0.3 to 1.0 eV from a metal with trapped electrons, 0.2 ± 0.1 from a hydride's metal and 0.1 ± 0.2 from an O beside a vacancy. Beside a charged defect that was alone, with no free carriers, the shifts would be roughly 0.2 eV higher for each positive charge and lower for each negative one, which can be 100% of them, and that isn't added. The few drawn atoms leave the zero of the shifts with a hole unsure by about 0.04 eV, or 8% of a shift of 0.5 eV. In five defects' cells, a cutoff of 600 eV or four k-points moved r²SCAN's shifts by at most 0.01 eV, or 2% of their mean size. Between gases, such shifts were within about 5% of those of PySCF with all electrons, though each metal had only two or three gases. No larger cell was tried, and no second code has repeated a film.", "lab_check": "Against hydroxyls' measured O 1s shifts in eight crystalline hydroxides and oxyhydroxides, r²SCAN's were 14% (0.16 eV) off on average, mostly too small, which passes our bar of 25%. LAK's and HSE06's were 12% off. In amorphous InGaZnO₄, ZnGa₂O₄ and ZnAl₂O₄, seven separations of O 1s from a metal's line, less the same in that metal's own oxide, were 92% (0.23 eV) off in r²SCAN, which misses that bar, though the sources themselves scatter by 0.1 to 0.3 eV. The shifts of metal–metal bonds in GaSe and InSe had the right sign and were 33% too small, but are too few for a test. No shift at a vacancy or a hydride was checked.", "series": "XPS shifts: added H atoms in amorphous In–Zn oxide (In:Zn = 2:1)", "cell": {"name": "cell 3, site 115", "atoms_with_no_defect": "In48 Zn24 O96", "side_Å": 13.03, "film's_density_g/cm³": 6.48}, "charge": "+1", "hydrogen_is": "a hydroxyl", "atoms_within_4_Å_of_the_defect_or_described_below,_by_their_numbers_in_this_cell,_xyz_in_Å": "H 168: 0.00 0.00 0.00; O 82: 0.85 -0.34 0.39; O 75: -1.45 0.73 -0.59; In 33: 1.92 1.40 1.08; In 2: 0.56 -1.59 2.08; O 115: 1.21 2.17 -1.02; In 36: -0.85 2.57 -1.39; In 3: -2.28 -0.61 -1.96; O 123: 0.19 2.77 1.39; O 160: -1.20 -0.70 2.81; In 30: -0.83 1.50 2.63; Zn 58: -0.27 -3.10 -1.08; O 145: 1.13 0.54 3.13; O 84: -0.51 -3.22 0.94; O 72: -2.01 -2.56 -1.48; Zn 53: 2.24 1.46 -2.44; O 76: 1.55 -2.95 -1.50; In 12: -3.45 1.40 0.15; O 148: -3.54 -1.22 0.83; O 134: -2.78 1.63 2.09; Zn 70: -2.37 -2.78 1.30; O 114: 3.76 0.28 1.05; Zn 65: -3.13 -0.28 2.45", "about_this_form": ["The film doesn't go back once this defect is undone, so its changes include a lasting rearrangement."], "atoms": [{"line": "O 1s of atom 82", "is": "a hydroxyl's O", "neighbours_(and_how_many_O_each_metal_has)": "In at 2.13 Å (6 O), In at 2.16 Å (6 O); H at 0.992 Å", "from_the_defect_Å": 0.99, "in_the_perfect_film": "Zn at 1.94 Å (4 O), In at 2.11 Å (6 O), In at 2.15 Å (5 O)", "moved_from_there_Å": 0.53, "initial-state_shift_in_r²SCAN_eV": 0.17, "of_which_the_change_from_the_perfect_film_eV": 0.57, "shift_with_the_hole_eV": {"r²SCAN": 0.88, "LAK": 1.02, "HSE06": 0.89}}, {"line": "In 3d of atom 3", "is": "the most changed metal within 4 Å", "neighbours": "O at 2.03, 2.06, 2.09 and 2.10 Å; nearest metal Zn at 2.94 Å", "from_the_defect_Å": 3.07, "in_the_perfect_film": "O at 2.06, 2.10, 2.12, 2.12 and 2.21 Å; nearest metal Zn at 2.87 Å", "moved_from_there_Å": 0.3, "initial-state_shift_in_r²SCAN_eV": -0.07, "of_which_the_change_from_the_perfect_film_eV": 0.35, "shift_with_the_hole_eV": {"r²SCAN": -0.04, "LAK": -0.05, "HSE06": 0.0}}], "other_atoms_within_4_Å": {"columns": "the atom (and its neighbours), its distance from the defect in Å, its initial-state shift in r²SCAN, and the change in that from the perfect film, in eV", "rows": ["O 75 (In3) 1.73 -0.10 0.29", "In 33 (6 O, was 5 O) 2.61 0.20 -0.25", "In 2 (6 O) 2.68 -0.13 0.14", "O 115 (In3Zn) 2.68 0.27 -0.49", "In 36 (5 O) 3.04 -0.08 0.01", "O 123 (In2Zn) 3.10 -0.19 -0.05", "O 160 (In3Zn) 3.14 -0.23 0.00", "In 30 (5 O) 3.14 -0.18 0.11", "Zn 58 (4 O) 3.29 0.04 0.03", "O 145 (In5, was In4) 3.37 -0.20 -0.27", "O 84 (In2Zn2) 3.39 0.27 0.16", "O 72 (InZn2, was InZn3) 3.58 0.08 -0.09", "Zn 53 (4 O) 3.62 0.25 -0.28", "O 76 (Zn4) 3.66 -0.04 -0.02", "In 12 (5 O) 3.73 -0.47 0.31", "O 148 (InZn2) 3.84 -0.10 0.15", "O 134 (In2Zn) 3.84 -0.63 0.34", "Zn 70 (4 O) 3.88 -0.03 -0.04", "O 114 (In2Zn2) 3.91 -0.09 -0.11", "Zn 65 (4 O) 3.98 -0.34 0.13"]}, "initial-state_shifts_in_r²SCAN_of_the_cell's_95_O_other_than_a_hydroxyl's": {"mean_change_from_the_perfect_film_of_the_11_within_4_Å_eV": -0.01, "greatest_eV": {"here": 0.69, "at_the_same_sites_in_the_perfect_film": 0.76}, "number_over_+0.8_eV": {"here": 0, "at_the_same_sites_in_the_perfect_film": 0}}, "rough_addition_to_the_shifts_beside_the_defect_if_it_were_alone,_with_no_background_or_free_carriers,_as_a_point_charge_in_the_film's_calculated_static_permittivity_eV": 0.18, "mean_seconds_for_one_hole_on_16_vCPUs,_with_the_last_two_starting_from_r²SCAN's_orbitals": {"the start in PBEsol": 220, "r²SCAN": 380, "LAK": 418, "HSE06": 2126}, "run_times": ["r²SCAN ground state, with core levels and field gradients, in VASP, 2 runs (168 to 169 atoms): 421 to 779 s each on 16 vCPUs (AMD EPYC, Intel Xeon).", "single points with a core hole in r²SCAN, then LAK, then HSE06, in VASP, 2 runs (169 atoms): 3,064 to 3,230 s each on 16 vCPUs (AMD EPYC).", "LAK ground state, with core levels and field gradients, in VASP (169 atoms): 372 s on 16 vCPUs (AMD EPYC).", "HSE06 ground state, with core levels and field gradients, in VASP (169 atoms): 1,955 s on 16 vCPUs (AMD EPYC)."]}